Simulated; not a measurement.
{"formula": "TlPbI3", "space_group": "Cmcm", "property": "infrared spectrum", "method": {"name": "r²SCAN+rVV10, from the harmonic vibrations at Γ and the Born charges, with the response to a field in r²SCAN", "program": "dft", "known_error": "In our tests of r²SCAN on 200 measured infrared and Raman lines of 41 crystals, half of the frequencies were within 1.6% and nine in ten within 7%, soft ones worst, but no intensity was compared with a measurement."}, "notes": ["By symmetry, the optical modes are 4Ag + 3B1g + B2g + 4B3g, seen in Raman spectra alone; 5B1u + 5B2u + 3B3u, seen in infrared spectra alone; and 2Au, seen in neither.", "Only a few kinds of bond are examined in naming a mode's motion, so it may also stretch others.", "The lines are at their harmonic, transverse frequencies. Stability away from Γ wasn't calculated. Intensities are areas, averaged over directions and for a mole of the formula as it's written. A relative one has the largest as 100, and is null where symmetry forbids the line. Brackets give the direction of the field that is absorbed. Only the main shares of the kinetic energy are given.", "The values leave out spin–orbit coupling.", "The remaining notes are on the crystal's structure and ground state.", "Without spin–orbit coupling, the gap in r²SCAN+rVV10 of a halide of Tl or Pb is typically about 10% too narrow.", "With spin–orbit coupling a gap in r²SCAN+rVV10 is usually too narrow, so it needn't be nearer the real one than the gap without."], "caution": "Some of these results are doubtful; see the notes after them.", "structure": {"cell": {"a": 4.617, "b": 14.915, "c": 11.796}, "sites": [["Tl", "4c", 0, 0.2473, 0.25], ["Pb", "4a", 0, 0, 0], ["I", "4c", 0, 0.919, 0.25], ["I", "8f", 0, 0.356, 0.5583]], "relaxed_in": "r²SCAN+rVV10", "starting_structure": "a measured one from the Crystallography Open Database"}, "values": {"infrared_active_lines": 13, "strongest_line_cm-1": 60, "its_intensity_km_per_mol": 160, "total_intensity_km_per_mol": 601, "highest_polar_longitudinal_frequency_cm-1": 118, "lines": [{"frequency_cm-1": 14, "symmetry": "B1u (∥ c)", "relative_intensity": 0, "raman_active": false, "kinetic_energy": "I 53%, Pb 29%, Tl 18%"}, {"frequency_cm-1": 26, "symmetry": "Au", "relative_intensity": null, "raman_active": false, "kinetic_energy": "Pb 64%, I 36%"}, {"frequency_cm-1": 26, "symmetry": "B1g", "relative_intensity": null, "raman_active": true, "kinetic_energy": "Tl 71%, I 29%"}, {"frequency_cm-1": 30, "symmetry": "B3g", "relative_intensity": null, "raman_active": true, "kinetic_energy": "Tl 58%, I 42%"}, {"frequency_cm-1": 31, "symmetry": "B1u (∥ c)", "relative_intensity": 0, "raman_active": false, "kinetic_energy": "Pb 34%, I 34%, Tl 32%"}, {"frequency_cm-1": 31, "symmetry": "B2u (∥ b)", "relative_intensity": 10, "raman_active": false, "kinetic_energy": "I 63%, Tl 33%"}, {"frequency_cm-1": 32, "symmetry": "B3u (∥ a)", "relative_intensity": 0, "raman_active": false, "kinetic_energy": "Pb 38%, Tl 38%, I 24%"}, {"frequency_cm-1": 33, "symmetry": "Ag", "relative_intensity": null, "raman_active": true, "kinetic_energy": "Tl 84%, I 16%"}, {"frequency_cm-1": 46, "symmetry": "B1u (∥ c)", "relative_intensity": 35, "raman_active": false, "kinetic_energy": "I 54%, Tl 25%, Pb 21%"}, {"frequency_cm-1": 47, "symmetry": "B2u (∥ b)", "relative_intensity": 0, "raman_active": false, "kinetic_energy": "I 65%, Pb 32%"}, {"frequency_cm-1": 49, "symmetry": "Ag", "relative_intensity": null, "raman_active": true, "kinetic_energy": "I 99%"}, {"frequency_cm-1": 49, "symmetry": "B3u (∥ a)", "relative_intensity": 51, "raman_active": false, "kinetic_energy": "I 60%, Tl 36%"}, {"frequency_cm-1": 51, "symmetry": "B1g", "relative_intensity": null, "raman_active": true, "kinetic_energy": "I 72%, Tl 28%"}, {"frequency_cm-1": 52, "symmetry": "B3g", "relative_intensity": null, "raman_active": true, "kinetic_energy": "I 59%, Tl 41%"}, {"frequency_cm-1": 59, "symmetry": "B2u (∥ b)", "relative_intensity": 33, "raman_active": false, "kinetic_energy": "I 64%, Tl 33%"}, {"frequency_cm-1": 60, "symmetry": "B3u (∥ a)", "relative_intensity": 100, "raman_active": false, "kinetic_energy": "I 68%, Pb 32%", "motion": "stretches Pb–I"}, {"frequency_cm-1": 60, "symmetry": "Au", "relative_intensity": null, "raman_active": false, "kinetic_energy": "I 64%, Pb 36%", "motion": "stretches Pb–I"}, {"frequency_cm-1": 69, "symmetry": "Ag", "relative_intensity": null, "raman_active": true, "kinetic_energy": "I 85%, Tl 15%"}, {"frequency_cm-1": 79, "symmetry": "B1u (∥ c)", "relative_intensity": 78, "raman_active": false, "kinetic_energy": "I 72%, Pb 28%", "motion": "stretches Pb–I"}, {"frequency_cm-1": 85, "symmetry": "B1g", "relative_intensity": null, "raman_active": true, "kinetic_energy": "I 99%", "motion": "stretches Pb–I"}, {"frequency_cm-1": 86, "symmetry": "B2g", "relative_intensity": null, "raman_active": true, "kinetic_energy": "I 100%", "motion": "stretches Pb–I"}, {"frequency_cm-1": 87, "symmetry": "B2u (∥ b)", "relative_intensity": 29, "raman_active": false, "kinetic_energy": "Pb 83%", "motion": "stretches Pb–I"}, {"frequency_cm-1": 88, "symmetry": "B1u (∥ c)", "relative_intensity": 13, "raman_active": false, "kinetic_energy": "Pb 61%, I 39%", "motion": "stretches Pb–I"}, {"frequency_cm-1": 90, "symmetry": "B3g", "relative_intensity": null, "raman_active": true, "kinetic_energy": "I 99%", "motion": "stretches Pb–I"}, {"frequency_cm-1": 95, "symmetry": "Ag", "relative_intensity": null, "raman_active": true, "kinetic_energy": "I 100%", "motion": "stretches Pb–I"}, {"frequency_cm-1": 99, "symmetry": "B2u (∥ b)", "relative_intensity": 25, "raman_active": false, "kinetic_energy": "Pb 52%, I 48%", "motion": "stretches Pb–I"}, {"frequency_cm-1": 110, "symmetry": "B3g", "relative_intensity": null, "raman_active": true, "kinetic_energy": "I 99%", "motion": "stretches Pb–I"}]}, "ground_state": {"method": "r²SCAN+rVV10", "program": "dft", "energy_above_hull_meV_per_atom": 0, "magnetic_order": "none"}, "notes_on_the_results": {"notes": ["The Born charges, as means over directions and each element's atoms, are 2.13 for Tl, 3.83 for Pb and −1.99 for I. A line's dipole needn't follow from the mean Born charges, since their principal values run from 2.93 to 4.33 for Pb and from −3.28 to −0.86 for I.", "The lowest vibration at Γ, at 14 cm⁻¹, is too near zero to tell whether the crystal would distort.", "The remaining notes are on the crystal's structure and ground state.", "An estimate puts this formula's other structure higher. It rests on a stored DFT result in the DFT code's r²SCAN, shifted by a fit to the scale of the DFT code's r²SCAN+rVV10. Only the shift depends on a structure that a learned potential relaxed."]}, "run_times": {"this_property": ["r²SCAN+rVV10 finite-difference Γ-point phonons with their ground state (10 atoms, 48 k-points): 51 s on 16 vCPUs (AMD EPYC).", "r²SCAN DFPT permittivity and Born charges with their ground state (10 atoms, 48 k-points, further k-points of its own for the field's response): 78 s on 16 vCPUs (AMD EPYC).", "Together these used 34 vCPU-minutes."]}}